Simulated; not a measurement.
{"film": "amorphous In–Ga–Zn oxide (In:Ga:Zn = 1:3:6)", "defect": "one added H", "series": "Added H atoms in amorphous In–Ga–Zn oxide (In:Ga:Zn = 1:3:6), from site to site", "method": "Plane-wave PAW DFT in our DFT code, at the one k-point (¼, ¼, ¼) and at the film's own fixed lattice. r²SCAN found the structures, with the middle of a smooth cutoff at 330 eV in the searches and then at 540 eV. HSE06, DD-PBE0 and HISS are single points at those structures, at 510 eV. DD-PBE0 has 1/ε∞ = 0.288 of exact exchange, by the film's calculated ε∞, and HISS is a double range-separated hybrid. An even number of electrons was relaxed without spin, and then tested for a lower magnetic state in r²SCAN, but in the hybrids only at saddles with a narrow gap. \"HSE06, relaxed\" is no single point, but has each structure converged again in HSE06. At each charge DFT relaxed starting structures about the site, and for a full shell that stayed there a learned potential proposed more. The lowest form at the site was taken, which needn't be the lowest in the cell. Where hops were searched, it then settled, step by step, into any lower minimum that it reaches with its electrons kept, either over less than 0.2 eV or, if that minimum is no hop away, by a way no higher than its lowest hop. Values are for the settled form unless they say otherwise. H was searched throughout one sphere, of radius 3.5 Å about an O, so its forms lie at different places. At +1 it's a hydroxyl. At −1 it was searched as H⁻ on metal, and separately as a hydroxyl beside two electrons that metals trap within 4.2 Å of the H, and a level takes the lower of those in each method unless it says otherwise. That second search mostly began by drawing two metals together as the O between them made way. It had no learned potential, hops or settling, so how fast its form arises is unknown, and charge 0 wasn't started from it. A hop moves an O or H by over 1.5 Å to another site, or changes what an H is bonded to. It keeps any trapped electrons at every minimum and saddle on its way, and in r²SCAN has a barrier back of at least 0.15 eV. Its barrier is r²SCAN's highest saddle over the start, with no zero-point energy or correction for images. Where it has several, those within 0.1 eV of that one were tested too, and some lower ones, as where its prefactor is large. Its rate adds the waiting time over any of them that lengthens the wait by a quarter or more in some method. An untested one may still be the slowest. A rate is along that one way, and counts no time in any minimum but the start. A hop's end may fall further. A single hop may be undone, so these aren't the activation energies of diffusion. Climbing-image nudged elastic bands (NEBs) ran towards the likeliest neighbouring minima. A saddle was sought at each hump, and any that converged was relaxed down both sides, until saddles, or NEBs with no hump, joined the two ends, or a few rounds had run. The lowest hops found are given, with each sort of end in turn. Rates are from harmonic transition-state theory with quantum modes and no thermal expansion, times Skodje and Truhlar's tunnelling factor for a parabolic barrier. A prefactor is one saddle's rate divided by exp(−barrier/kT), so it includes the zero-point energy, which the barrier leaves out. Every method's rate has r²SCAN's prefactor, in which any other mode within 15 cm⁻¹ of zero counts as 15. The modes are the whole cell's, at the lower cutoff. Structures and charges are r²SCAN's. In, Ga and Zn count as bonded to O within 2.65, 2.35 and 2.5 Å, and to H within 2.45, 2.2 and 2.25. A bond to O is broken or made if it passes that by 0.15 Å on both sides. Coordinates are in Å from the O, the vacant site, the H or the middle of two H.", "film's_making": "The film is modelled by 8 cubic, periodic and stoichiometric cells of 154 atoms, with no surface and no hydrogen of their own. A learned potential cooled each from a melt, at 10 K/ps from 1,900 to 700 K, at no pressure. r²SCAN relaxed the cells to zero pressure, though a cube keeps a shear stress of about 1 GPa, and aged them: it put a vacancy (neutral, and +2) or a proton at each O, or a hydride beside each metal atom, relaxed, undid that and relaxed again, and kept any form that was over 0.04 eV lower with no O–O or metal–metal bond. A wider search can still find lower ones. A sputtered or ALD film isn't made so, and its structure may differ.", "known_errors": "At 34 sites r²SCAN's search was repeated with twice the effort and another seed. Of their 50 lowest barriers, 37 stayed within 0.05 eV. The rest moved by a median of 24%, and three several-fold, mostly as the defect began in another form. At the full cutoff and with opposite finite differences, 12 hops' r²SCAN prefactors moved by 0.08 of a decade (root mean square; 20%), but the harmonic approximation itself wasn't tested. Converged again in cells eight times as large, in r²SCAN at the lower cutoff, 61 barriers moved by 0.10 eV (root mean square; 12% of their mean), and most where the defect rearranges the film widely. Nine more had saddles whose filled level lay over r²SCAN's conduction edge or within 0.3 eV of it, and at least four of those ionised. Even with their electrons kept at the defect, the nine fell by 25% on average (17% in HSE06 at those structures), and two by over 75%. At the same structures, 31 r²SCAN barriers differed in VASP by 0.05 eV (root mean square; 6%). Against the RPA at the same structures, 36 barriers of defects with H were on average 12% lower in r²SCAN, and 7 to 8% in HSE06 and DD-PBE0, while HISS's scattered by 12%. For 24 of bare vacancies, the root mean square difference was 5% in HSE06 and DD-PBE0, 10% in r²SCAN and 14% in HISS. ", "lab_check": "We found no measurement of single hops in a film, or of H⁻'s, so only H⁺'s long-range diffusion was tested. For H⁺ in crystalline In₂O₃, HSE06's diffusivity at 450 °C was 6 times the measured one, within our bar of 30 times, but its activation energy was 44% (0.21 eV) too high, which misses our bar of 25%. In amorphous InGaZnO₄, HSE06's diffusivity (a geometric mean of eight cells) was off from four measured ones by a factor of 12 (from the logarithms' root mean square), within the bar of 30, being about 12 times too low at 100 °C and 19 times too high at 400. Its activation energy was 54% (0.44 eV) over the slope through those four, which misses the bar of 25%, and the other methods' were 46 to 68% over. The search was widened after the first comparison, in which HSE06 had a factor of 14 and 61%. The four are from one study, by way of a later paper's figure, of films rich in H whose ratio we took to be 1:1:1, and don't lie on one line: deuterium's slope up to 200 °C is 0.89 eV, and H's from 300 °C is 1.29. In crystalline ZnO, where we set no bar as measured slopes disagree, HSE06's diffusivity at 300 °C was about 85 times two measured ones, which traps may lower. Models of films' anneals and transistors' drift that were built on like calculations have missed their tests against measurements.", "cell": {"atoms": "In7 Ga21 Zn42 O84", "side_Å": 12.53, "film's_density_g/cm³": 5.44}, "site": "cell 1, site 99, an O that was chosen at random, apart from its cell's others", "charges": [{"charge": "+1", "start": {"hydrogen_is": "a hydroxyl", "hydrogen": [{"nearest_O_Å": 0.994, "next_O_Å": 1.77, "between_those_O_Å": 2.74, "nearest_O's_metals": "Zn at 1.94 Å (3 O), Zn at 2.01 Å (4 O), Zn at 2.15 Å (4 O)", "Bader_charge_e": 0.62}]}, "search": "27 relaxations at neighbouring places, 83 NEBs and 112 saddles", "hops": [{"hop": "the proton moves to another O", "saddles_on_the_way": 2, "at_the_highest": "H turns on its O", "H_moves_Å": [3.07], "film's_change": {"furthest_move": "Zn by 0.91 Å", "move_over_0.5_Å": "3 Zn", "bonds_broken": "2 Zn–O", "bonds_made": "3 Zn–O"}, "saddle": {"its_unstable_mode_moves_most": "H", "hydrogen": [{"nearest_O_Å": 0.968, "next_O_Å": 2.47, "between_those_O_Å": 3.12, "nearest_O's_metals": "Ga at 1.89 Å (4 O), Zn at 1.95 Å (4 O)", "Bader_charge_e": 0.56}], "atoms_within_3.5_Å_of_the_moving_H_xyz": "H 0.00 0.00 0.00; O -0.86 0.08 -0.44; Zn 1.46 1.46 0.85; Zn -1.43 -1.78 -0.26; Ga -1.36 1.88 -0.70; O 0.39 0.44 2.39; O 1.76 -1.63 0.73; O 0.13 2.68 0.14; O -0.70 -2.48 1.44; O 3.20 0.92 0.15; In 0.93 -1.72 2.70; Zn 1.06 -3.24 -0.03; Zn -1.36 0.60 3.12", "imaginary_wavenumber_cm⁻¹": 340}, "end": {"hydrogen_is": "a hydroxyl", "hydrogen": [{"nearest_O_Å": 0.979, "next_O_Å": 1.89, "between_those_O_Å": 2.85, "nearest_O's_metals": "Ga at 1.89 Å (4 O), Zn at 1.96 Å (5 O)", "Bader_charge_e": 0.59}]}, "end_over_the_start_eV": {"r²SCAN": 0.52, "HSE06": 0.56, "DD-PBE0": 0.55, "HISS": 0.56, "HSE06, relaxed": 0.56}, "barrier_eV": {"r²SCAN": 0.69, "HSE06": 0.74, "DD-PBE0": 0.73, "HISS": 0.71, "HSE06, relaxed": 0.74}, "barrier's_range_across_methods": {"eV": 0.05, "percent_of_their_mean": 7}, "repeats": [{"method": "Exact exchange with RPA correlation in our DFT code, on r²SCAN's orbitals, with a screening cutoff of 200 eV and at the same k-point and structures. The program warns of so coarse a mesh, but in one InGaZnO₄ cell a 2×2×2 one moved a level and two barriers by under 0.01 eV (about 1% of a barrier).", "barrier_eV": 0.76}], "zero-point_change_eV": -0.02, "rates": {"100 °C": {"prefactor_THz": 38.0, "log10_of_the_rate_per_second": {"r²SCAN": 4.3, "HSE06": 3.6, "DD-PBE0": 3.7, "HISS": 3.9, "HSE06, relaxed": 3.6}, "range_in_decades": 0.6, "H's_rate_over_D's": 1.4}, "250 °C": {"prefactor_THz": 41.0, "log10_of_the_rate_per_second": {"r²SCAN": 7.0, "HSE06": 6.5, "DD-PBE0": 6.6, "HISS": 6.7, "HSE06, relaxed": 6.5}, "range_in_decades": 0.5, "H's_rate_over_D's": 1.3}, "400 °C": {"prefactor_THz": 44.0, "log10_of_the_rate_per_second": {"r²SCAN": 8.5, "HSE06": 8.1, "DD-PBE0": 8.2, "HISS": 8.3, "HSE06, relaxed": 8.1}, "range_in_decades": 0.4, "H's_rate_over_D's": 1.3}}}, {"hop": "the proton moves to another O", "saddles_on_the_way": 2, "at_the_highest": "H turns on its O", "H_moves_Å": [3.51], "film's_change": {"furthest_move": "O by 0.69 Å", "move_over_0.5_Å": "1 O", "bonds_broken": "2 Zn–O"}, "saddle": {"its_unstable_mode_moves_most": "H", "hydrogen": [{"nearest_O_Å": 0.967, "next_O_Å": 2.21, "between_those_O_Å": 2.87, "nearest_O's_metals": "Zn at 1.89 Å (3 O), Zn at 1.97 Å (4 O)", "Bader_charge_e": 0.53}], "atoms_within_3.5_Å_of_the_moving_H_xyz": "H 0.00 0.00 0.00; O 0.59 0.74 -0.20; Zn -2.01 0.11 0.48; Zn 2.10 -0.52 -0.30; O -0.89 -0.39 1.99; Zn -0.23 1.83 -1.52; O -2.25 -0.96 -1.00; Zn -0.09 -2.16 1.55; O 1.78 -1.55 1.28; Zn 0.66 0.58 2.64; O 1.62 -1.39 -2.07; O -0.60 0.73 -3.10; O -0.21 -3.45 0.09", "imaginary_wavenumber_cm⁻¹": 383}, "end": {"hydrogen_is": "a hydroxyl", "hydrogen": [{"nearest_O_Å": 0.98, "next_O_Å": 2.15, "between_those_O_Å": 3.12, "nearest_O's_metals": "Zn at 2.05 Å (5 O), In at 2.15 Å (4 O), Zn at 2.20 Å (4 O)", "Bader_charge_e": 0.6}]}, "end_over_the_start_eV": {"r²SCAN": 0.74, "HSE06": 0.81, "DD-PBE0": 0.82, "HISS": 0.79, "HSE06, relaxed": 0.81}, "barrier_eV": {"r²SCAN": 1.05, "HSE06": 1.08, "DD-PBE0": 1.07, "HISS": 1.02, "HSE06, relaxed": 1.09}, "barrier's_range_across_methods": {"eV": 0.06, "percent_of_their_mean": 6}, "zero-point_change_eV": 0.01, "other_saddles_that_slow_it": [{"over_r²SCAN's_highest_eV": {"r²SCAN": -0.11, "HSE06": -0.08, "DD-PBE0": -0.05, "HISS": 0.05}, "imaginary_wavenumber_cm⁻¹": 837, "zero-point_change_eV": -0.12, "prefactor_THz": {"100 °C": 1000.0, "250 °C": 360.0, "400 °C": 210.0}}], "rates": {"100 °C": {"prefactor_THz": 18.0, "log10_of_the_rate_per_second": {"r²SCAN": -1.0, "HSE06": -1.4, "DD-PBE0": -1.2, "HISS": -0.6, "HSE06, relaxed": -1.4}, "range_in_decades": 0.8, "H's_rate_over_D's": 1.3}, "250 °C": {"prefactor_THz": 21.0, "log10_of_the_rate_per_second": {"r²SCAN": 3.2, "HSE06": 2.9, "DD-PBE0": 3.0, "HISS": 3.4, "HSE06, relaxed": 2.9}, "range_in_decades": 0.5, "H's_rate_over_D's": 1.2}, "400 °C": {"prefactor_THz": 24.0, "log10_of_the_rate_per_second": {"r²SCAN": 5.5, "HSE06": 5.3, "DD-PBE0": 5.4, "HISS": 5.6, "HSE06, relaxed": 5.2}, "range_in_decades": 0.4, "H's_rate_over_D's": 1.2}}, "notes": ["Its rates, and H's over D's (in r²SCAN), count the other saddle given too, while the barrier and the prefactor beside them are those of r²SCAN's highest alone. A height over it is from single points at both saddles, as the search left them, with spin tested only at a narrow gap. Relaxed HSE06 takes HSE06's."]}, {"hop": "the proton moves to another O", "saddles_on_the_way": 4, "at_the_highest": "a rearrangement on the way", "H_moves_Å": [2.98], "film's_change": {"furthest_move": "Zn by 1.47 Å", "move_over_0.5_Å": "1 Zn and 3 O", "bonds_broken": "2 Zn–O", "bonds_made": "2 Zn–O"}, "saddle": {"its_unstable_mode_moves_most": "Zn", "hydrogen": [{"nearest_O_Å": 1.018, "next_O_Å": 1.63, "between_those_O_Å": 2.61, "nearest_O's_metals": "Zn at 1.81 Å (2 O), Zn at 2.04 Å (4 O), Zn at 2.16 Å (4 O)", "Bader_charge_e": 0.62}], "atoms_within_3.5_Å_of_the_moving_H_xyz": "H 0.00 0.00 0.00; O 0.30 0.17 0.96; O -0.49 0.23 -1.53; Zn -0.02 1.95 0.87; Zn -1.57 -0.37 1.90; Zn 2.02 -0.91 1.18; O 1.70 -1.79 -0.58; In 1.38 -0.45 -2.12; O -2.20 -1.42 0.48; Zn -2.21 -0.74 -1.31; O 2.59 1.13 -1.38; Zn -0.83 1.79 -2.67", "imaginary_wavenumber_cm⁻¹": 53}, "end": {"hydrogen_is": "a hydroxyl", "hydrogen": [{"nearest_O_Å": 1.019, "next_O_Å": 1.62, "between_those_O_Å": 2.63, "nearest_O's_metals": "Zn at 2.05 Å (5 O), Zn at 2.07 Å (4 O), In at 2.13 Å (4 O)", "Bader_charge_e": 0.62}]}, "end_over_the_start_eV": {"r²SCAN": 0.61, "HSE06": 0.61, "DD-PBE0": 0.61, "HISS": 0.58, "HSE06, relaxed": 0.61}, "barrier_eV": {"r²SCAN": 1.09, "HSE06": 1.13, "DD-PBE0": 1.14, "HISS": 1.16, "HSE06, relaxed": 1.13}, "barrier's_range_across_methods": {"eV": 0.07, "percent_of_their_mean": 6}, "zero-point_change_eV": -0.01, "other_saddles_that_slow_it": [{"over_r²SCAN's_highest_eV": {"r²SCAN": -0.04, "HSE06": -0.05, "DD-PBE0": -0.07, "HISS": -0.14}, "imaginary_wavenumber_cm⁻¹": 383, "zero-point_change_eV": 0.01, "prefactor_THz": {"100 °C": 18.0, "250 °C": 21.0, "400 °C": 24.0}}], "rates": {"100 °C": {"prefactor_THz": 14.0, "log10_of_the_rate_per_second": {"r²SCAN": -1.7, "HSE06": -2.2, "DD-PBE0": -2.3, "HISS": -2.5, "HSE06, relaxed": -2.2}, "range_in_decades": 0.8, "H's_rate_over_D's": 1.2}, "250 °C": {"prefactor_THz": 14.0, "log10_of_the_rate_per_second": {"r²SCAN": 2.5, "HSE06": 2.1, "DD-PBE0": 2.1, "HISS": 1.9, "HSE06, relaxed": 2.1}, "range_in_decades": 0.6, "H's_rate_over_D's": 1.1}, "400 °C": {"prefactor_THz": 13.0, "log10_of_the_rate_per_second": {"r²SCAN": 4.8, "HSE06": 4.5, "DD-PBE0": 4.5, "HISS": 4.4, "HSE06, relaxed": 4.6}, "range_in_decades": 0.4, "H's_rate_over_D's": 1.1}}, "notes": ["Its rates, and H's over D's (in r²SCAN), count the other saddle given too, while the barrier and the prefactor beside them are those of r²SCAN's highest alone. A height over it is from single points at both saddles, as the search left them, with spin tested only at a narrow gap. Relaxed HSE06 takes HSE06's."]}], "notes": ["It also shifts to and from a neighbouring place, over less than 0.2 eV and with too low a barrier back to count as a hop."]}, {"charge": "−1", "start": {"hydrogen_is": "H on metal", "hydrogen": [{"nearest_O_Å": 2.546, "its_metals": "Zn at 1.70 Å (3 O), Zn at 1.75 Å (3 O)", "Bader_charge_e": -0.43}]}, "search": "40 relaxations at neighbouring places, 23 NEBs and 28 saddles, after pooling with another search in this cell", "ionising": "It can give electrons to the conduction band, as it becomes a hydroxyl. In r²SCAN the lowest such way found has its top 1.42 eV over the start. That is only an upper bound, and has no rate, since the band lies well over its true edge at this k-point.", "hops": [{"hop": "H moves among the metals", "saddles_on_the_way": 4, "H_moves_Å": [2.31], "film's_change": {"furthest_move": "O by 1.83 Å", "move_over_0.5_Å": "5 O and 4 Zn", "bonds_broken": "1 Ga–O and 4 Zn–O", "bonds_made": "1 Ga–O and 6 Zn–O"}, "saddle": {"its_unstable_mode_moves_most": "H", "hydrogen": [{"nearest_O_Å": 2.49, "its_metals": "Ga at 1.65 Å (4 O)", "Bader_charge_e": -0.44}], "atoms_within_3.5_Å_of_the_moving_H_xyz": "H 0.00 0.00 0.00; Ga -1.20 1.06 0.41; Zn 1.38 0.60 1.73; O 0.20 2.12 1.30; O -2.07 -0.51 1.39; O -1.31 2.31 -1.01; Zn -1.57 -2.29 1.11; O 2.16 -0.05 -2.09; O -1.68 -1.87 -1.80; O 0.41 -0.30 3.33; O 3.23 0.20 1.17", "imaginary_wavenumber_cm⁻¹": 124}, "end": {"hydrogen_is": "H on metal", "hydrogen": [{"nearest_O_Å": 2.45, "its_metals": "Ga at 1.58 Å (4 O)", "Bader_charge_e": -0.42}]}, "end_over_the_start_eV": {"r²SCAN": 0.14, "HSE06": 0.17, "DD-PBE0": 0.18, "HISS": 0.25, "HSE06, relaxed": 0.17}, "barrier_eV": {"r²SCAN": 0.41, "HSE06": 0.45, "DD-PBE0": 0.47, "HISS": 0.63, "HSE06, relaxed": 0.45}, "barrier's_range_across_methods": {"eV": 0.22, "percent_of_their_mean": 46}, "repeats": [{"method": "Exact exchange with RPA correlation in our DFT code, on r²SCAN's orbitals, with a screening cutoff of 200 eV and at the same k-point and structures. The program warns of so coarse a mesh, but in one InGaZnO₄ cell a 2×2×2 one moved a level and two barriers by under 0.01 eV (about 1% of a barrier).", "barrier_eV": 0.27}], "zero-point_change_eV": -0.06, "rates": {"100 °C": {"prefactor_THz": 30.0, "log10_of_the_rate_per_second": {"r²SCAN": 8.0, "HSE06": 7.4, "DD-PBE0": 7.1, "HISS": 5.0, "HSE06, relaxed": 7.4}, "range_in_decades": 3.0, "H's_rate_over_D's": 1.1}, "250 °C": {"prefactor_THz": 24.0, "log10_of_the_rate_per_second": {"r²SCAN": 9.4, "HSE06": 9.1, "DD-PBE0": 8.8, "HISS": 7.3, "HSE06, relaxed": 9.0}, "range_in_decades": 2.1, "H's_rate_over_D's": 1.1}, "400 °C": {"prefactor_THz": 21.0, "log10_of_the_rate_per_second": {"r²SCAN": 10.3, "HSE06": 10.0, "DD-PBE0": 9.8, "HISS": 8.6, "HSE06, relaxed": 9.9}, "range_in_decades": 1.6, "H's_rate_over_D's": 1.1}}}, {"hop": "H moves among the metals", "saddles_on_the_way": 3, "H_moves_Å": [4.14], "film's_change": {"furthest_move": "O by 1.46 Å", "move_over_0.5_Å": "8 O and 4 Zn", "bonds_broken": "1 Ga–O and 4 Zn–O", "bonds_made": "1 Ga–O and 8 Zn–O"}, "saddle": {"its_unstable_mode_moves_most": "H", "hydrogen": [{"nearest_O_Å": 2.457, "its_metals": "Zn at 1.65 Å (4 O), Zn at 2.23 Å (5 O)", "Bader_charge_e": -0.44}], "atoms_within_3.5_Å_of_the_moving_H_xyz": "H 0.00 0.00 0.00; Zn -0.16 -0.33 1.60; Zn 1.84 -0.99 -0.78; Zn -0.65 2.26 0.08; O -1.71 1.13 1.35; O 1.97 -0.99 1.25; O 0.51 -1.21 -2.20; Zn 0.36 0.59 -2.79; O 0.01 2.29 -1.87; O 2.73 0.94 -1.05; Ga -3.07 0.18 0.50; O 0.74 0.58 3.22; O -3.04 1.15 -1.04"}, "end": {"hydrogen_is": "H on metal", "hydrogen": [{"nearest_O_Å": 2.473, "its_metals": "Zn at 1.61 Å (4 O), Zn at 1.98 Å (4 O)", "Bader_charge_e": -0.45}]}, "end_over_the_start_eV": {"r²SCAN": 0.28, "HSE06": 0.32, "DD-PBE0": 0.3, "HISS": 0.35, "HSE06, relaxed": 0.31}, "barrier_eV": {"r²SCAN": 0.58, "HSE06": 0.64, "DD-PBE0": 0.66, "HISS": 0.76, "HSE06, relaxed": 0.64}, "barrier's_range_across_methods": {"eV": 0.18, "percent_of_their_mean": 28}, "notes": ["It has no rates, as the start or the saddle has another imaginary mode, or the saddle none."]}]}], "note_on_the_runs": "A run of rough relaxations has up to four, with the time of all and the steps of the longest.", "run_times": ["rough r²SCAN relaxations of a search, in our DFT code, 19 runs (155 atoms): 68 to 448 s each on 8 vCPUs (AMD EPYC, Intel Xeon).", "rough r²SCAN bands, with their saddles and descents, in our DFT code, 106 runs (155 atoms): 91 to 3,164 s each on 8 vCPUs (AMD EPYC, Intel Xeon).", "r²SCAN saddle search and single point, in our DFT code, 6 runs (155 atoms): 156 to 1,133 s each on 8 vCPUs (AMD EPYC, Intel Xeon).", "single points in HSE06, DD-PBE0, HISS, with the search for lower states, in our DFT code, 10 runs (155 atoms): 37 to 59 s each on one H100.", "HSE06 saddle search and single point, in our DFT code, 5 runs (155 atoms): 25 to 33 s each on one H100.", "r²SCAN relaxation and single point, in our DFT code, 5 runs (155 atoms): 117 to 610 s each on 8 vCPUs (AMD EPYC, AMD EPYC 9755, Intel Xeon).", "HSE06 relaxation and single point, in our DFT code, 5 runs (155 atoms): 21 to 26 s each on one H100.", "the whole cell's rough r²SCAN force constants, by finite differences, in our DFT code, 9 runs (155 atoms): 153 to 198 s each on one H100.", "single point with r²SCAN, then the RPA, in our DFT code, 4 runs (155 atoms): 76 to 87 s each on one H100.", "a rough r²SCAN saddle and its descents, in our DFT code (155 atoms): 258 s on 4 vCPUs (AMD EPYC).", "single points in r²SCAN, HSE06, DD-PBE0, HISS, with the search for lower states, in our DFT code, 5 runs (155 atoms): 38 to 58 s each on one H100."]}